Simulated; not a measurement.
{"formula": "Hf0.5Y0.5IrGe", "space_group": "Pnma", "property": "random alloy", "of": {"alloy": "Hf1-xYxIrGe", "x": 0.5}, "method": {"name": "r²SCAN on a special quasirandom cell of 60 atoms, at 0 K and without the entropy of mixing", "program": "The DFT code, and icet 4.0 for the arrangement", "known_error": "We have no test on such alloys, and in our tests on eight alloys of two metals, the mixing energy missed the measured or fitted one by 17 meV per atom on average, and by 48 in Cu–Au."}, "values": {"mixing_energy_meV_per_atom": 20.8, "interaction_parameter_eV_per_shared_site": 0.25, "formation_energy_eV_per_atom": -0.935, "density_g_per_cm3": 12.59, "volume_Å3_per_atom": 17.52, "volume_above_vegards_law_percent": 0.0}, "structure": {"cell": {"a": 6.662, "b": 4.136, "c": 7.633}, "sites": [[{"Hf": 0.5, "Y": 0.5}, "4c", 0.0155, 0.25, 0.1893], ["Ir", "4c", 0.1631, 0.25, 0.5688], ["Ge", "4c", 0.2836, 0.25, 0.8861]], "relaxed_in": "r²SCAN", "starting_structure": "one between the relaxed HfIrGe and YIrGe, both begun in the structure of HfIrGe, which is a calculated one from the Materials Project"}, "ground_state": {"method": "r²SCAN", "program": "dft", "energy_above_hull_meV_per_atom": 21}, "notes_on_the_results": {"notes": ["The mixing energy takes the end members on the cell's own k-points, and would be 20.7 meV per atom with them on their usual meshes. In our tests on small cells of metals, the k-points left errors of up to 4 meV per atom in the mixing energy.", "Neither end member was found to have moments, and the cell was calculated without spin. Another cell, which was started with parallel spins on Hf, gave a mixing energy of 20.8 meV per atom, at x = 0.5.", "The structure is the supercell's average, in HfIrGe's symmetry, and the atoms lie up to 0.21 Å from its sites. A learned potential took the relaxation's first steps, and DFT finished it.", "The formation energy is relative to hcp Hf, hcp Y (ferromagnetic in r²SCAN, unlike the real metal; the moments lower that metal by about 40 meV per Y atom), fcc Ir and diamond Ge."]}, "run_times": {"this_property": ["r²SCAN single point, 9 runs (12 atoms): from 12 s (192 k-points, light settings) to 38 s (168 k-points, spin-polarised, light settings) on 4 vCPUs (AMD EPYC), summing to 3.6 min.", "r²SCAN single point, 3 runs (spin-polarised, light settings): from 13 s (12 atoms, 168 k-points) to 35 s (24 atoms, 96 k-points) on 16 vCPUs (AMD EPYC), summing to 78 s.", "r²SCAN relaxation (12 atoms, 200 k-points, 7 steps): 13 s on 16 vCPUs (AMD EPYC).", "r²SCAN single point with band energies (12 atoms, 224 k-points, bands at 204 k-points): 18 s on 16 vCPUs (AMD EPYC).", "r²SCAN single point with density of states (12 atoms, 108 k-points, 864-point k-mesh for the density of states): 11 s on 16 vCPUs (AMD EPYC).", "r²SCAN+SOC single point with density of states (12 atoms, 108 k-points, 864-point k-mesh for the density of states): 38 s on 16 vCPUs (AMD EPYC).", "The learned potential PET-MAD, first guess at the structure, which DFT may not use (12 atoms): 10 s on 4 vCPUs (Intel Xeon).", "r²SCAN single point, 5 runs (12 atoms): from 10 s (144 k-points, light settings) to 24 s (144 k-points, spin-polarised, light settings) on 4 vCPUs (AMD EPYC), summing to 92 s.", "r²SCAN single point, 5 runs: from 10 s (12 atoms, 400 k-points) to 5.3 min (60 atoms, 100 k-points) on 16 vCPUs (AMD EPYC), summing to 12 min.", "r²SCAN relaxation, 4 runs: from 15 s (12 atoms, 168 k-points, 5 steps) to 9.4 min (60 atoms, 48 k-points, spin-polarised, 4 steps) on 16 vCPUs (AMD EPYC), summing to 22 min.", "r²SCAN relaxation (12 atoms, 72 k-points, 5 steps): 21 s on 4 vCPUs (AMD EPYC).", "r²SCAN single point with band energies (12 atoms, 224 k-points, bands at 198 k-points): 16 s on 16 vCPUs (AMD EPYC).", "The learned potential PET-OMat, relaxations of the shaken end members, with the choice of their supercell (60 atoms): 16 s on 4 vCPUs (Intel Xeon).", "icet and the learned potential PET-OMat, search for a special quasirandom structure, and its relaxation to start DFT from (60 atoms): 23 s on 4 vCPUs (Intel Xeon).", "r²SCAN relaxation, unconverged, 2 runs (60 atoms, 48 k-points, 6 steps): 8.6 min and 21 min (spin-polarised) on 16 vCPUs (AMD EPYC).", "Together these used 18 vCPU-hours.", "Of these, the runs added for a random alloy's supercell (methods run: r²SCAN, a learned potential) used 18 vCPU-hours.", "A calculation may also rest on runs that weren't added for it.", "Its runs, timed or not, include those on its pure end members."]}}